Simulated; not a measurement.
{"what": "The least recoil energy that knocks H₂O off a surface, as in sputtering and in the ion step of plasma atomic layer etching", "surface": "α-quartz SiO₂(0001) with 9.7 geminal silanols per nm², then modified (added HCl: 6 in the cell, or 4.2 per nm²)", "kick": "It's given to the group H₂O, led by its O, along the outward normal. All its atoms get the same velocity, whereas a real collision usually hits one. Of a recoil of the O alone, only 89% would be the motion of the group as a whole, so its threshold could be quite different.", "series": "Other records change the material, its ending, the modifier, its coverage, the kicked atoms or the angle.", "method": "Born–Oppenheimer molecular dynamics in plane-wave PAW DFT, with r²SCAN in VASP, a cutoff of 400 eV and no dipole correction. It has Γ alone, Gaussian smearing of 0.08 eV, whose free energy it follows, and the PAW files Cl, H, O and Si.", "search": "The kicked atoms are given one common velocity, and the rest start still, at 0 K. Velocity Verlet moves them on VASP's forces, with no thermostat and a time step that keeps each move under about 0.1 Å. As bonds stretch, the electrons are solved again from spin-polarised starts, and a lower state is taken. A trial near the threshold then goes back to about where that state became the lower. The energy that it still gains is added to the outward motion of the kicked atoms and their ligands. A trial ends once the leading atom has turned back, or has come clear, with whatever it carries, by 2.5 Å more than the covalent radii's sum and at least 4 Å, or by 0.8 Å less once it's over the whole slab and pulled by under 0.2 eV/Å. One that does neither in 1.6 ps or 700 steps, or that nears the slab's next image, counts as not leaving. One that is clear counts as leaving if it has energy to spare. That is its kinetic energy along the normal, less the binding that remains and the numerical drift of the total energy, of which a hot molecule, or one with atoms that weren't kicked, is charged only its rise's share. The binding comes from the slab and the fragment calculated apart, each neutral and as it stands. Kicks are tried until one that takes it off and one that doesn't lie within 6%. That assumes that a stronger kick never does less, which can fail where the atom runs into others or can take them with it. Where that seemed likely, a weaker kick was tried too.", "limits": "This is one site and one direction, and counts only the first flight. What leaves is taken to be neutral, and the electrons stay in their lowest state that was found. Their total spin is free to change, which a real flight may be too quick for, and would then cost more. There are no vibrations, which would spread the threshold, and no spin–orbit coupling, which would lower it for a heavy open-shell atom. It isn't the ion energy at which sputtering begins, since an ion passes on only part of its energy, and that has to be turned outwards.", "check_against_measurements": "Three thresholds in r²SCAN were checked against electron-beam damage. A threshold's largest part is the energy to free an atom, which was checked by 24 elements' cohesive energies, without zero-point or spin–orbit terms. In r²SCAN those are a mean of 0.36 eV (6%) off, and the differences between elements 0.51 eV (25%), of which 94% have the right sign. The three thresholds meet the marks that were set beforehand, and those differences miss theirs, of 20%. Neither check has a surface of this sort, so it's unchecked.", "slab": "Cl₆H₃₄O₈₄Si₃₅, over 144 Å². The slab was cut from the bulk crystal, with five planes of Si. Its lowest layers are held at the bulk's places, and their cut bonds are capped with OH. Its top was annealed with the learned potential PET-MAD-S 1.6, and r²SCAN+rVV10 then chose among several forms. The modified layer is the lowest, in r²SCAN+rVV10 in our DFT code, of those that learned potentials proposed after 7,987 trial structures. A plasma leaves a layer that is less ordered, and often thicker. Its lattice is r²SCAN+rVV10's, from our DFT code. Its free atoms were relaxed in r²SCAN in VASP, to a largest force of 0.03 eV/Å.", "threshold_in_r²SCAN": {"eV": 6.91, "between_eV": [6.8, 7.016], "found": "as the middle of those two kicks, to within 1.6%", "the_O_leaves_just_above_it_as": "H₂O", "ratio_to_the_frozen_removal_energy": 1.54}, "the_kicked_atoms": {"about": "In r²SCAN, before the kick. Bonds are judged by distance, up to 1.25 times the covalent radii's sum, but none is counted between a compound's cations, and only one for an H on a non-metal. Bader's charges scatter by about 0.1 e between like atoms.", "kicked_mass_Da": 18.0, "depth_of_the_O_under_the_highest_atom_Å": 3.3, "bonds_to_the_rest_Å": {"O–Si": [1.69]}, "bonds_within_the_group_Å": {"O–H": [1.02, 1.06]}, "in_the_way": "Going straight, a kicked H would pass 1.15 Å from Cl 135. They're 1.76 Å apart at rest, and their covalent radii sum to 1.33. So it probably has to squeeze past, and the threshold may not be a measure of its bonds alone.", "Bader_charges_e": {"the_kicked_O": -1.48, "the_whole_group": -0.11, "mean_of_the_atoms_that_hold_it": {"Si": 3.23}}, "the_slab's_gap_on_these_k_points_eV": 5.86}, "frozen_removal_energy": {"about": "The energy to take the kicked atoms far away with every atom frozen, theirs and the slab's, as single points on the r²SCAN structure. The slab and the free atoms are each neutral, and each the lowest that a few starting spins led to. The other methods start from r²SCAN's electronic states, and only rVV10 has long-range dispersion. Nothing relaxes, so it's more than a desorption energy.", "eV": {"r²SCAN": 4.49, "r²SCAN+rVV10": 4.63, "PBEsol": 4.38, "RPBE": 3.48, "HSE06": 4.42}, "the_methods": "agree that it costs energy", "spread_eV": 1.15, "spread_%_of_r²SCAN's": 25.6, "moments_in_r²SCAN_μB": {"free H₂O": 0, "the slab that is left": 0.0}}, "trials_in_r²SCAN": [{"kick_eV": 6.59, "outcome": "the O turned back", "after_fs": 63, "steps_calculated": 57, "highest_rise_of_the_group's_centre_Å": 1.46, "drift_of_the_total_energy_%_of_the_kick": 2.8}, {"kick_eV": 6.8, "outcome": "the O turned back", "after_fs": 72, "steps_calculated": 68, "highest_rise_of_the_group's_centre_Å": 1.52, "drift_of_the_total_energy_%_of_the_kick": 3.2}, {"kick_eV": 7.016, "outcome": "H₂O leaves", "after_fs": 258, "steps_calculated": 281, "highest_rise_of_the_group's_centre_Å": 4.91, "binding_that_remains_eV": 0.1, "spare_eV": 0.21, "drift_of_the_total_energy_%_of_the_kick": 16.5}, {"kick_eV": 7.402, "outcome": "H₂O leaves", "after_fs": 191, "steps_calculated": 186, "highest_rise_of_the_group's_centre_Å": 4.93, "binding_that_remains_eV": 0.03, "spare_eV": 0.79, "drift_of_the_total_energy_%_of_the_kick": 7.2}, {"kick_eV": 7.809, "outcome": "H₂O leaves", "after_fs": 176, "steps_calculated": 184, "highest_rise_of_the_group's_centre_Å": 4.88, "binding_that_remains_eV": 0.03, "spare_eV": 0.86, "drift_of_the_total_energy_%_of_the_kick": 5.9}, {"kick_eV": 8.238, "outcome": "H₂O leaves", "after_fs": 174, "steps_calculated": 191, "highest_rise_of_the_group's_centre_Å": 4.88, "binding_that_remains_eV": 0.06, "spare_eV": 0.56, "drift_of_the_total_energy_%_of_the_kick": 5.2}], "the_slowest_flight_that_left": {"about": "In r²SCAN, after the kick of 7.016 eV. The rise, the kinetic energy and the pull are along the normal, for the centre of mass of the kicked atoms with any ligands that hung on them, less any that have broken away. Their moment is that within the PAW spheres, which hold only part of it.", "columns": ["fs", "rise_Å", "kinetic_energy_eV", "the_cell's_potential_energy_eV", "pull_back_eV_per_Å", "moment_μB"], "rows": [[6.47, 5.14, 1.77, 6.25, 0.0], [14.95, 1.03, 1.84, 3.48, 5.64, 0.0], [33.98, 1.5, 0.13, 3.64, 1.59, 0.0], [121.77, 2.01, 0.31, 5.16, -0.31, 0.0], [147.99, 2.51, 0.35, 4.85, 0.03, 0.0], [173.53, 3.01, 0.37, 5.13, -0.11, 0.0], [197.91, 3.51, 0.41, 5.75, -0.09, 0.0], [220.92, 4.01, 0.51, 6.08, -0.21, 0.0], [241.45, 4.51, 0.57, 5.04, -0.01, 0.0]], "hardest_pull_eV_per_Å": 6.99, "at_a_rise_of_Å": 0.7, "as_H₂O_comes_clear": {"angle_from_the_normal_deg": 19, "kinetic_energy_of_its_sideways_motion_eV": 0.06, "kinetic_energy_of_its_rotation_and_vibration_eV": 0.72, "kinetic_energy_of_the_slab_eV": 1.51, "largest_move_of_an_atom_of_the_slab_Å": 2.61}}, "tests_of_the_method": {"The frozen removal energy in r²SCAN on a shifted 2×2 mesh": {"eV": 4.49, "difference_eV": 0.0, "difference_%": 0.0}, "The frozen removal energy in r²SCAN with harder or semicore PAW files at 600 eV": {"eV": 4.42, "difference_eV": -0.07, "difference_%": -1.6}}, "structure": {"about": "In Å, with atoms counted from 0.", "cell": [[12.878, 0.0, 0.0], [-6.439, 11.153, 0.0], [0.0, 0.0, 26.7]], "symbols": ["Si", "Si", "Si", "Si", "Si", "Si", "Si", "O", "O", "O", "O", "O", "O", "O", "O", "O", "O", "O", "O", "O", "O", "Si", "Si", "Si", "Si", "Si", "Si", "Si", "O", "O", "O", "O", "O", "O", "O", "O", "O", "O", "O", "O", "O", "O", "H", "H", "H", "H", "H", "H", "H", "H", "H", "H", "H", "H", "H", "H", "O", "O", "O", "O", "O", "O", "O", "O", "O", "O", "O", "O", "O", "O", "Si", "Si", "Si", "Si", "Si", "Si", "Si", "O", "O", "O", "O", "O", "O", "O", "O", "O", "O", "O", "O", "O", "O", "Si", "Si", "Si", "Si", "Si", "Si", "Si", "O", "O", "O", "O", "O", "O", "O", "O", "O", "O", "O", "O", "O", "O", "Si", "Si", "Si", "Si", "Si", "Si", "Si", "O", "O", "O", "O", "O", "O", "O", "H", "O", "O", "O", "O", "O", "O", "O", "Cl", "Cl", "H", "H", "H", "H", "H", "Cl", "H", "H", "H", "H", "H", "Cl", "H", "H", "H", "H", "H", "Cl", "H", "H", "H", "Cl", "H"], "positions": [[-0.493, 2.562, 3.098], [-1.413, 7.342, 3.098], [4.106, 0.968, 3.098], [3.186, 5.748, 3.098], [2.267, 10.528, 3.098], [7.786, 4.155, 3.098], [6.866, 8.935, 3.098], [0.478, 3.7, 3.697], [-0.442, 8.48, 3.697], [5.077, 2.107, 3.697], [4.157, 6.887, 3.697], [9.677, 0.514, 3.697], [8.757, 5.293, 3.697], [-5.042, 10.073, 3.697], [-2.709, 11.097, 4.291], [2.81, 4.724, 4.291], [1.891, 9.504, 4.291], [7.41, 3.131, 4.291], [6.49, 7.911, 4.291], [-0.869, 1.538, 4.291], [-1.789, 6.317, 4.291], [-3.974, 10.299, 4.89], [1.545, 3.926, 4.89], [0.625, 8.706, 4.89], [6.144, 2.333, 4.89], [5.224, 7.113, 4.89], [10.744, 0.739, 4.89], [-3.054, 5.519, 4.89], [0.299, 1.628, 2.0], [-0.621, 6.408, 2.0], [4.898, 0.035, 2.0], [3.978, 4.815, 2.0], [3.058, 9.595, 2.0], [8.578, 3.222, 2.0], [7.658, 8.001, 2.0], [-1.658, 3.46, 2.441], [-2.578, 8.24, 2.441], [2.942, 1.867, 2.441], [2.022, 6.647, 2.441], [7.541, 0.274, 2.441], [6.621, 5.054, 2.441], [5.701, 9.833, 2.441], [0.004, 0.703, 2.009], [-0.916, 5.483, 2.009], [-1.836, 10.263, 2.009], [3.683, 3.89, 2.009], [2.764, 8.669, 2.009], [8.283, 2.296, 2.009], [7.363, 7.076, 2.009], [10.314, 3.192, 2.192], [-3.484, 7.972, 2.192], [2.035, 1.599, 2.192], [1.115, 6.379, 2.192], [6.634, 0.006, 2.192], [5.714, 4.786, 2.192], [4.794, 9.565, 2.192], [1.998, 2.525, 5.546], [1.116, 7.293, 5.484], [6.641, 0.922, 5.492], [5.664, 5.691, 5.5], [4.792, 10.49, 5.522], [10.311, 4.126, 5.536], [-3.495, 8.893, 5.509], [-4.664, 11.143, 6.089], [0.851, 4.779, 6.084], [-0.056, 9.531, 6.087], [5.449, 3.167, 6.092], [4.542, 7.952, 6.086], [10.08, 1.597, 6.095], [9.127, 6.37, 6.081], [1.737, 1.465, 6.739], [0.822, 6.27, 6.697], [-0.101, 11.024, 6.68], [5.398, 4.656, 6.712], [4.478, 9.435, 6.708], [10.054, 3.076, 6.739], [-3.791, 7.853, 6.71], [0.308, 1.661, 7.469], [-0.616, 6.544, 7.373], [4.855, 0.069, 7.272], [3.971, 4.87, 7.44], [3.002, 9.652, 7.315], [8.611, 3.295, 7.433], [7.635, 8.106, 7.369], [2.883, 1.651, 7.871], [1.948, 6.47, 7.836], [7.427, 0.07, 7.854], [6.558, 4.886, 7.811], [5.562, 9.604, 7.9], [-1.681, 3.281, 7.875], [-2.689, 8.054, 7.875], [-0.442, 2.543, 8.602], [-1.365, 7.396, 8.526], [4.183, 0.908, 8.467], [3.222, 5.797, 8.543], [2.284, 10.501, 8.489], [7.832, 4.209, 8.516], [6.871, 8.915, 8.538], [0.635, 3.574, 9.231], [-0.43, 8.555, 9.13], [5.262, 1.936, 9.058], [4.241, 6.905, 9.101], [9.765, 0.441, 9.044], [8.83, 5.341, 9.081], [-5.044, 10.058, 9.158], [3.75, -0.076, 9.68], [2.758, 4.945, 9.837], [1.872, 9.572, 9.734], [7.341, 3.354, 9.789], [6.493, 7.947, 9.774], [-0.976, 1.67, 9.851], [-1.794, 6.433, 9.749], [-3.997, 10.409, 10.318], [1.674, 3.915, 10.412], [0.6, 8.798, 10.367], [6.154, 2.405, 10.329], [5.179, 7.214, 10.383], [10.594, 0.869, 10.359], [-3.027, 5.581, 10.311], [1.813, 0.41, 11.325], [-4.862, 8.599, 14.674], [-0.038, 9.817, 11.474], [5.106, 3.234, 11.274], [4.435, 8.157, 11.467], [9.668, 1.844, 11.278], [9.055, 6.618, 11.373], [-5.408, 9.36, 14.26], [2.603, 2.614, 10.859], [1.0, 7.366, 10.969], [6.951, 1.23, 11.09], [5.578, 5.835, 11.144], [4.636, 10.712, 11.188], [-2.568, 4.342, 11.164], [-3.656, 9.097, 11.205], [2.628, 7.397, 13.691], [-5.497, 5.986, 13.548], [-5.172, 7.692, 14.31], [-0.583, 9.461, 12.205], [-3.891, 8.714, 14.409], [5.204, 10.826, 11.995], [4.391, 9.136, 11.307], [13.017, -0.293, 13.5], [1.228, 0.18, 12.164], [8.48, 6.318, 12.214], [2.178, 1.476, 11.205], [3.572, 2.823, 11.094], [-3.848, 7.629, 11.223], [-2.094, 8.847, 13.648], [-2.082, 10.926, 13.74], [1.395, 7.282, 11.856], [5.198, 4.222, 11.256], [-3.072, 9.157, 12.034], [6.087, 5.932, 11.994], [-2.05, 12.221, 13.528], [3.511, 7.725, 12.756], [6.604, 0.345, 11.356], [8.714, 1.611, 11.349], [0.708, 4.484, 12.071], [-2.91, 3.416, 11.235]], "held_atoms": [0, 1, 2, 3, 4, 5, 6, 7, 8, 9, 10, 11, 12, 13, 14, 15, 16, 17, 18, 19, 20, 21, 22, 23, 24, 25, 26, 27, 28, 29, 30, 31, 32, 33, 34, 35, 36, 37, 38, 39, 40, 41, 42, 43, 44, 45, 46, 47, 48, 49, 50, 51, 52, 53, 54, 55], "kicked_atoms": [125, 143, 146], "direction_of_the_kick": [0, 0, 1], "moves_of_over_0.2_Å_by_the_end_of_the_trial_at_7.016_eV": {"O 57": [0.17, 0.0, -0.12], "O 68": [0.34, 0.0, 0.17], "O 78": [0.09, 0.32, -0.32], "O 82": [-0.05, -0.27, -0.13], "O 89": [-0.14, 0.19, 0.36], "Si 92": [0.07, 0.09, -0.2], "Si 96": [0.0, -0.17, -0.16], "O 98": [-0.07, -0.03, 0.19], "O 103": [0.19, -0.24, -0.4], "O 106": [0.02, -0.19, -0.14], "O 110": [0.09, -0.18, -0.02], "O 111": [0.22, -0.3, -0.58], "Si 112": [0.15, -0.37, -0.04], "Si 113": [0.15, -0.19, 0.04], "Si 118": [0.65, -0.8, -1.07], "O 119": [0.24, -0.65, 0.24], "O 120": [-0.66, -0.87, -0.26], "O 123": [-0.21, -0.05, 0.1], "O 125": [3.38, 0.54, 4.93], "H 126": [-0.4, -0.7, 0.13], "O 127": [0.07, -0.27, -0.27], "O 128": [-0.23, 0.02, 0.02], "O 129": [0.24, 0.0, -0.1], "O 130": [0.0, 0.1, 0.33], "O 132": [0.3, -0.01, -0.42], "O 133": [0.19, -0.58, -0.52], "Cl 134": [-0.7, 0.34, 0.15], "Cl 135": [-2.38, 0.23, 1.04], "H 136": [-1.5, -0.78, 0.34], "H 137": [-0.09, 0.24, -0.04], "H 138": [-0.76, -1.13, 0.39], "H 140": [-0.3, -0.09, 0.05], "H 142": [-0.12, -0.52, 0.4], "H 143": [4.3, 1.42, 4.78], "H 144": [0.11, -0.76, 0.31], "H 145": [-0.06, -0.29, -0.03], "H 146": [2.93, 0.14, 4.63], "Cl 147": [-0.18, 0.41, -0.31], "H 148": [-0.18, 0.22, -0.21], "H 150": [0.26, -0.01, 0.15], "H 151": [0.03, -0.77, -0.48], "H 152": [-0.69, 0.14, 0.45], "Cl 153": [-0.15, 0.27, 0.16], "H 154": [-0.34, 0.12, 0.75], "H 155": [0.24, 0.01, -0.03], "H 156": [0.16, 0.13, 0.02], "Cl 157": [0.43, -0.23, 0.2], "H 158": [0.25, 0.07, -0.11]}}, "run_times": ["r²SCAN relaxation in VASP (159 atoms): 1,689 s on 32 vCPUs (AMD EPYC).", "single point in VASP (r²SCAN), 10 runs (156 to 159 atoms): 93 to 478 s each on 32 vCPUs (AMD EPYC, Intel Xeon).", "single points of a free atom or molecule in VASP, in several spin states (r²SCAN), 6 runs (3 atoms): 29 to 68 s each on 16 vCPUs (AMD EPYC, Intel Xeon).", "a leg of a r²SCAN trajectory in VASP, 15 runs (159 atoms): 1,025 to 4,866 s each on 32 vCPUs (AMD EPYC, Intel Xeon).", "single points in VASP (r²SCAN, r²SCAN+rVV10, PBEsol, RPBE), 2 runs (156 to 159 atoms): 187 to 268 s each on 32 vCPUs (AMD EPYC).", "single points of a free atom or molecule in VASP, in several spin states (r²SCAN, r²SCAN+rVV10, PBEsol, RPBE) (3 atoms): 62 s on 16 vCPUs (AMD EPYC).", "r²SCAN single point in VASP, with Bader's charges by critic2 (159 atoms): 239 s on 32 vCPUs (AMD EPYC).", "single points in VASP (r²SCAN, HSE06), 2 runs (156 to 159 atoms): 678 to 742 s each on 32 vCPUs (AMD EPYC, Intel Xeon).", "single points of a free atom or molecule in VASP, in several spin states (r²SCAN, HSE06) (3 atoms): 67 s on 16 vCPUs (AMD EPYC)."]}